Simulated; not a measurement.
{"formula": "EuAl4", "space_group": "I4/mmm", "property": "magnetic ground state among collinear orders", "method": {"name": "r²SCAN", "program": "dft", "known_error": "On compounds whose moments are Eu's in our tests, it told rightly whether a magnet has a net moment or is an antiferromagnet in 40 of 65, gave a net moment to 25 of the 51 antiferromagnets, and gave moments to all 6 that have no magnetic order. Its competing phases and elements may have used one too. Put on one zero, their energies agreed within 0.13 meV per atom in nine of ten, but about one magnetic run in fifty ended in another state."}, "notes": ["The moments are spins alone, and a site's is that within a sphere whose radius is about 0.4 of its atom's shortest bond.", "The polarisation is averaged over about 0.1 eV.", "Eu's filled 4f levels lie too high, and can add states of one spin at the Fermi level, so the polarisation may be far too large.", "r²SCAN puts Eu's filled 4f levels too high, which narrows the gap of a compound of divalent Eu or closes it, and its volume can be 5% too small.", "r²SCAN can choose the wrong magnetic order in a metal."], "caution": "Some of these results are doubtful; see the notes after them.", "values": {"magnetic_order": "ferromagnetic", "kind_of_order_is_decided_in_this_method": false, "net_moment_μB_per_formula_unit": 7.02, "magnetisation_T": 0.78, "site_moments_μB": {"Eu": 6.85}, "spin_polarisation_at_fermi_level_percent": 20, "list_of_orders": [{"order": "parallel spins", "energy_meV_per_magnetic_atom": 0}, {"order": "spins opposed in all of the Eu–Eu pairs at 4.35 Å and half at 6.36 Å", "energy_meV_per_magnetic_atom": 6.1}, {"order": "spins opposed in 1/4 of the Eu–Eu pairs at 4.35 Å and 1/4 at 6.36 Å", "energy_meV_per_magnetic_atom": 8.5}, {"order": "spins opposed in none of the Eu–Eu pairs at 4.35 Å and all at 6.36 Å", "energy_meV_per_magnetic_atom": 10.3}]}, "measured": ["The measured magnetic order is antiferromagnetic, in a helical pattern, at 7 K, by resonant magnetic x-ray scattering, on a single crystal (Vibhakar et al., arXiv:2403.10159, 2024).", "A real order can be non-collinear, or repeat over a longer distance than any of the few arrangements that are calculated.", "Measured: saturation moment per atom 1.36 μB (tetragonal BaAl4-type, single crystal, in a saturating field, 2 K, magnetisation versus field)."], "structure": {"cell": {"a": 4.339, "c": 11.163}, "sites": [["Eu", "2a", 0, 0, 0], ["Al", "4d", 0, 0.5, 0.25], ["Al", "4e", 0, 0, 0.3859]], "relaxed_in": "r²SCAN", "starting_structure": "a calculated one from the Materials Project"}, "ground_state": {"method": "r²SCAN", "program": "dft", "energy_above_hull_meV_per_atom": 0}, "notes_on_the_results": {"notes": ["By their coarse meshes of k-points, the list's energies can be several meV off.", "The magnetic order is undecided, since the lowest states are too close to rank with confidence. One of them has opposed spins and no net moment, and the values are for another.", "This is the lowest state found from five collinear starts. The list's distances and energies, per Eu, are from rougher runs with fewer k-points, on the structure relaxed from parallel spins. With the two compared states relaxed and with the full k-points, the best other state of short period lies 7.5 meV per Eu higher. An order that turns over less often, as with two layers up and two down, lies closer to parallel spins, at +3.6 meV per Eu with the full k-points, but isn't counted as the best other state. The list leaves out further states, from +21 up."]}}